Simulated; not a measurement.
{"formula": "LiLa3GeS7", "space_group": "P6_3", "property": "electric field gradients and quadrupole couplings", "method": {"name": "r²SCAN", "program": "dft", "known_error": "In our tests on 74 crystals, 83 quadrupole couplings of various elements lay typically 10% from the measured ones, and within 25% four times in five, though small ones can be far off."}, "notes": ["The gradients are for atoms at rest. Vzz is the tensor's principal value of largest size. A coupling is the size of eQVzz/h, for the isotope's tabulated quadrupole moment Q (Stone, IAEA, INDC(NDS)-0833, 2021). A site's number counts its element's sites in the structure's order.", "The remaining notes are on the crystal's structure and ground state.", "The gap in r²SCAN is typically 20 to 30% too narrow, by our tests."], "caution": "Some of these results are doubtful; see the notes after them.", "structure": {"cell": {"a": 10.391, "c": 5.853}, "sites": [["Li", "2a", 0, 0, 0], ["La", "6c", 0.1258, 0.3569, 0.259], ["Ge", "2b", "1/3", "2/3", 0.8426], ["S", "2b", "1/3", "2/3", 0.4703], ["S", "6c", 0.0853, 0.2423, 0.7408], ["S", "6c", 0.1086, 0.5872, 0.9906]], "relaxed_in": "r²SCAN", "starting_structure": "a guess, made by putting other elements into another crystal's structure, and relaxing or resizing it with learned potentials"}, "values": {"sites": {"Li": {"Vzz_1e21_V_per_m2": 0.0}, "La": {"Vzz_1e21_V_per_m2": -8.68, "asymmetry": 0.98, "isotope": "139La", "quadrupole_coupling_size_MHz": 43.3, "highest_NQR_line_MHz": 8.3}, "Ge": {"Vzz_1e21_V_per_m2": -2.42, "asymmetry": 0.0, "isotope": "73Ge", "quadrupole_coupling_size_MHz": 11.5, "highest_NQR_line_MHz": 1.91}, "S1": {"Vzz_1e21_V_per_m2": 13.6, "asymmetry": 0.0, "isotope": "33S", "quadrupole_coupling_size_MHz": 22.9, "highest_NQR_line_MHz": 11.4}, "S2": {"Vzz_1e21_V_per_m2": 1.73, "asymmetry": 0.08, "isotope": "33S", "quadrupole_coupling_size_MHz": 2.9, "highest_NQR_line_MHz": 1.45}, "S3": {"Vzz_1e21_V_per_m2": 13.7, "asymmetry": 0.07, "isotope": "33S", "quadrupole_coupling_size_MHz": 23.0, "highest_NQR_line_MHz": 11.5}}}, "ground_state": {"method": "r²SCAN", "program": "dft", "energy_above_hull_meV_per_atom": 0, "magnetic_order": "none"}, "notes_on_the_results": {"notes": ["At Li, Vzz is under 0.005 in size, and is counted as zero.", "Where the asymmetry is near 1, Vzz's sign and axis say little."]}, "run_times": {"this_property": ["r²SCAN single point with electric field gradients (24 atoms, 112 k-points): 10 s on 16 vCPUs (AMD EPYC)."]}}